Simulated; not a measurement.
{"formula": "Ta3TeBr7", "space_group": "Cm", "property": "one free layer's structure and bands, and the energy to peel it off the crystal", "method": {"name": "r²SCAN+rVV10", "program": "dft", "known_error": "In our tests its exfoliation energies lay within the wide scatter of measurements for three crystals and 35% under the one measurement for a fourth, the gaps of 11 monolayers were on average a fifth narrower than tunnelling spectra give on a substrate (which itself narrows them), and the ionisation energies of three dichalcogenides were within 0.15 eV of the usual values on a substrate, so that with the narrow gaps their affinities came out 0.4 to 0.6 eV too large, while wide-gap BN's ionisation energy was 1.5 eV too small."}, "notes": ["A layer's two faces differ, and the crystal's layers all point one way, so the free layer's energy includes that of the field across it, which the crystal lacks.", "The layer is polar, so its ionisation energies and affinities are for its lower face and then its upper one, by the heights in its structure.", "The layer's values leave out spin–orbit coupling, which can narrow a gap by several tenths of an eV, and move its edges, where they have Ta or Te states.", "The shortest contact between the crystal's layers is Te–Br.", "The layer was relaxed with about 14 Å of vacuum between its images, keeping its symmetry, and wasn't tested for distortions or unstable vibrations. Its cell is converged to about 0.3% by its stress, with any steps made between relaxations in fixed cells.", "The space group and the ground state are the bulk crystal's, as are the sizes of the errors in the later notes, though their warnings about the method hold for the layer too."], "caution": "Some of these results are doubtful; see the notes after them.", "values": {"exfoliation_energy_meV_per_Å2": 14.2, "exfoliation_energy_meV_per_atom": 57, "layer_band_gap_eV": 0.97, "layer_gap_is_direct": true, "layer_valence_top_at": "M", "layer_conduction_bottom_at": "M", "layer_ionisation_energy_eV": [4.84, 5.41], "layer_electron_affinity_eV": [3.87, 4.44], "layer_step_in_vacuum_level_eV": 0.57, "layer_magnetic_order": "none", "layer_thickness_between_outermost_nuclei_Å": 3.85, "layer_strain_when_freed_percent": 0.0, "layer_spacing_in_the_crystal_Å": 6.73, "shortest_contact_between_layers_Å": 3.68}, "structure": {"free_layer": {"layer_group_in_its_standard_setting": "p3m1", "cell": {"a": 7.16, "b": 7.16, "gamma": 120.0}, "columns": ["element", "x", "y", "height_Å"], "atoms": [["Ta", 0.2699, 0.135, -0.211], ["Ta", 0.865, 0.135, -0.211], ["Ta", 0.865, 0.73, -0.211], ["Te", 0.0, 0.0, 1.923], ["Br", 0.1673, 0.3346, -1.923], ["Br", 0.1673, 0.8327, -1.923], ["Br", 0.6654, 0.8327, -1.923], ["Br", 0.6667, 0.3333, -1.631], ["Br", 0.0032, 0.5016, 1.151], ["Br", 0.4984, 0.5016, 1.151], ["Br", 0.4984, 0.9968, 1.151]], "relaxed_in": "r²SCAN+rVV10"}, "bulk_crystal": {"cell": {"a": 12.409, "b": 7.155, "c": 8.964, "beta": 131.32}, "sites": [["Ta", "2a", 0, 0, 0], ["Ta", "4b", 0.204, 0.2022, 0.0029], ["Te", "2a", 0.9869, 0, 0.687], ["Br", "2a", 0.4247, 0, 0.2594], ["Br", "2a", 0.5371, 0, 0.7972], ["Br", "2a", 0.9025, 0, 0.2085], ["Br", "4b", 0.1704, 0.2509, 0.253], ["Br", "4b", 0.2882, 0.2475, 0.796]], "relaxed_in": "r²SCAN+rVV10", "starting_structure": "a calculated one from the Alexandria database"}}, "ground_state": {"method": "r²SCAN+rVV10", "program": "dft", "energy_above_hull_meV_per_atom": 0, "magnetic_order": "none"}, "notes_on_the_results": {"notes": ["Where the edges lie is less sure than the gap, since other valleys may come close.", "The layer's gap in HSE06 isn't given, since that is set up only for a layer with a gap of its own whose two faces' vacuum levels differ by under 0.5 eV.", "In the DFT code's r²SCAN+rVV10, with no dipole correction, the layer's gap is 0.98 eV with spin–orbit coupling and 0.97 eV without. Without the dipole correction, the field of the layer's images can move both these results, so neither can be set against the 0.97 eV that it has with that correction.", "The gap with spin–orbit coupling isn't given as a value, since its run lacks a dipole correction.", "The remaining notes are on the crystal's structure and ground state.", "At its size, the gap in r²SCAN+rVV10 is typically 20 to 40% too narrow, by our tests, and can be under half the real one."]}, "run_times": {"this_property": ["r²SCAN+rVV10 single point, 9 runs (11 atoms, 150 k-points): 7 to 19 s each on 16 vCPUs, summing to 2.0 min.", "r²SCAN+rVV10 single point, 3 runs (11 atoms, cell with vacuum): from 12 s (36 k-points) to 20 s (25 k-points) on 4 vCPUs, summing to 47 s.", "r²SCAN+rVV10 relaxation in a fixed cell, 3 runs (11 atoms, 25 k-points, cell with vacuum): from 14 s (4 steps) to 30 s (5 steps) on 16 vCPUs, summing to 62 s.", "r²SCAN+rVV10 single point with band energies, 2 runs (11 atoms, 25 k-points, bands at 34 k-points, cell with vacuum): 19 s each on 16 vCPUs (Intel Xeon).", "r²SCAN+rVV10 single point with band energies, 2 runs (11 atoms, 25 k-points, bands at 12 k-points, cell with vacuum): 14 to 24 s each on 4 vCPUs.", "r²SCAN+rVV10+SOC single point with band energies (11 atoms, 36 k-points, bands at 9 k-points, cell with vacuum): 20 s on 16 vCPUs (AMD EPYC).", "Together these used 70 vCPU-minutes."]}}